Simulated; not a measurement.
{"subject": "Diffusion of one Ru adatom on one layer of pseudomorphic Pd on Ru(0001)", "series": ["Adatoms on one layer of pseudomorphic Pd on Ru(0001), in which the adatom changes", "Ru adatoms on Ru(0001), with a pseudomorphic cap beneath them, in which the cap changes"], "substrate": "The cell has Pd₁₆Ru₄₈ and one adatom, in 10.79 × 10.79 Å at 60°, and is 21.9 Å high. It was cut from the hcp crystal (a = 2.697 Å in r²SCAN+rVV10, and r²SCAN+rVV10's c/a of 1.577), with close-packed rows along x, and its lowest 32 atoms are held. The added element's arrangement is a chosen model, begun on the sites that continue the metal's own stacking, and wasn't compared with others, such as mixed, clustered or misfitted ones. The clean slab was relaxed in each semilocal method, also from one random shake, which found nothing lower by over 0.02 eV. No other reconstruction was tried, whatever the real face does.", "method": {"r²SCAN+rVV10": "Plane-wave PAW in the DFT code, with a cutoff of 450 eV (the middle of a smooth one), 3 × 3 k-points centred on Γ, Gaussian smearing of 0.15 eV extrapolated to zero, and a dipole correction. Spin is collinear, with a free moment. Each site and saddle is converged to 0.03 eV/Å on DFT's own forces, and each saddle's DFT curvature along its path is negative or nearly zero, unless a doubt says otherwise. Forces had an SCF tolerance of 1e-6 eV an atom, which is looser than the default. Each energy had the default, and the program's search for lower electronic states.", "PBEsol": "Converged in the same way at its own lattice constant (-0.2%), with a cutoff of 420 eV. Its points began at r²SCAN+rVV10's, and it had no search of its own for other sites or paths.", "RPBE": "Converged in the same way at its own lattice constant (+1.4%), with a cutoff of 420 eV. Its points began at r²SCAN+rVV10's, and it had no search of its own for other sites or paths.", "search": "The learned potential PET-MAD-S v1.6.0 and then PET-OMat-S v1.0.0, corrected to this case's 12 r²SCAN+rVV10 points, proposed the structures. From 6 unlike places it found 2 sites and traced 2 paths between sites, and 4 exchanges with one surface atom, of which DFT followed the lowest if it came within about 0.6 eV of the hops. Every energy here is DFT's, but which sites a saddle joins, and the stability of each point in other directions, rest on that corrected potential. An exchange that DFT didn't follow can still end far below the adatom's lowest site.", "left_out": "The energies have no zero-point or thermal part, and no spin–orbit coupling. The cell is neutral, and the surface has no defects but those named."}, "known_errors": ["No measurement on a strained, capped, alloyed or partly covered metal was compared. Against 87 measured barriers on flat faces, mostly of metals, r²SCAN+rVV10's median error is 26% (0.08 eV), more often too high than too low, which misses our mark of 20%. Between cases that share an adatom or a substrate and differ by over 0.1 eV, it has the right order in 169 of 186 pairs, with a mean error of 47% of the mean difference. The measurements have errors too, and those of different laboratories sometimes differ severalfold. On the 67 that all three have, the median errors are 25% in r²SCAN+rVV10, 26% in PBEsol and 19% in RPBE.", "Against 26 measured adsorption energies of metal atoms, nearly all on metals, r²SCAN+rVV10's median error is 26% (0.53 eV; always guessing the measured median gives 15%), and it binds too strongly in 21. That misses our mark of 10%.", "A harder search from other starts, begun on another potential, was made for 24 random cases of this sort. It changed none of 31 barriers by over 0.03 eV, and 2 more had a value in only one of the searches. Rearranged structures are only met by chance, and it met one over 0.1 eV below the usual search's lowest in 1 of those cases. In one its lowest site was 1.6 eV (20%) higher.", "In 15 random cases on flat metals, two more layers with a finer k-mesh and more vacuum changed barriers by a mean of 0.01 eV (2% of their mean size) and at most 0.03 eV, and adsorption energies by a mean of 0.04 eV (1% or less of their mean size) and at most 0.14 eV. In 1 case the larger cell gave no barrier. In one more the two cells' lowest sites were unlike structures, 2.8 eV apart.", "In 11 random cases on flat metals, a wider cell changed barriers by a mean of 0.01 eV (3% of their mean size) and at most 0.07 eV, and adsorption energies by a mean of 0.04 eV (1% of their mean size) and at most 0.11 eV. In one more the two cells' lowest sites were unlike structures, 1.1 eV apart."], "meanings": "An adsorption energy is from the clean slab and the free atom, and is negative where the atom binds. A barrier for hopping is the highest saddle on the lowest route that was found from the adatom's lowest site to a copy of it, less that site's energy. A structure counts as rearranged, and not as a site, if an atom of the slab has left its place, or if the adatom lies over 2 Å below where it would touch the slab from above (by covalent radii).", "energies_eV": {"barrier for hopping, in the easiest direction": {"r²SCAN+rVV10": 0.103, "PBEsol": 0.143, "RPBE": 0.113}, "adsorption energy": {"r²SCAN+rVV10": -3.563, "PBEsol": -4.097, "RPBE": -2.824}}, "agreement_between_methods": ["The barrier for hopping spans 0.040 eV among these 3 methods, or 33% of their mean size.", "The adsorption energy spans 1.273 eV among these 3 methods, or 36% of their mean size.", "They agree on the sign of each energy that more than one of them gives."], "rates_per_second": {"about": "At 25, 100, 250 and 400 °C, for crossing one copy of that saddle from the site that its barrier counts from, by transition-state theory with no tunnelling or recrossing. Every method takes r²SCAN+rVV10's prefactors, which treat the adatom alone, on a held slab, as a quantum harmonic oscillator. The prefactors haven't been checked against measurements, and an error of 0.1 eV in a barrier changes a rate 49-fold at 25 °C and 5.6-fold at 400 °C.", "hopping, in the easiest direction": {"prefactor": "1.8e12, 1.8e12, 1.8e12, 1.8e12 (from vibrations of 2.4, 2.4 and 5.0 THz at the site, and 3.1 and 5.1 THz across the saddle)", "note": "The barrier is under 3 kT from 250 °C in r²SCAN+rVV10 and RPBE, and from 400 °C in PBEsol. The motion is then no longer by separate hops, and the rate is only a scale.", "r²SCAN+rVV10": "3.3e10, 7.5e10, 1.9e11, 3.1e11", "PBEsol": "7.0e9, 2.2e10, 7.7e10, 1.6e11", "RPBE": "2.3e10, 5.5e10, 1.5e11, 2.6e11", "fastest_over_slowest": "4.7, 3.5, 2.4, 2"}}, "routes_in_r²SCAN+rVV10": {"barrier for hopping, in the easiest direction": "Routes of this height span the whole plane. On the corrected potential one of them has 2 moves, of 1.6 and 1.6 Å, and advances by (-2.7, 0.0) Å."}, "sites_and_saddles_in_r²SCAN+rVV10": {"lowest site": {"place": "an hcp hollow (above an atom of the second layer)", "nearest_neighbours_A": "3 Pd at 2.51", "height_over_the_clean_slab's_outermost_atom_A": 1.93, "most_displaced_atom_of_the_slab": "Pd, by 0.04 Å", "adatom's_Bader_charge_e": 0.37, "adatom's_Hirshfeld_moment_muB": 3.08, "cell's_moment_muB": 5.0, "change_in_the_work_function_eV": -0.57, "atoms_around_the_adatom_A": "Ru 0.00 0.00 0.00; Pd 0.00 1.60 -1.93; Pd -1.39 -0.80 -1.93; Pd 1.39 -0.80 -1.93; Pd -2.69 1.56 -1.90; Pd 2.69 1.56 -1.90; Pd 0.00 -3.11 -1.90; Ru 0.00 0.00 -4.19"}, "saddle of the hop": {"energy_over_the_lowest_site_eV": 0.103, "place": "a bridge", "nearest_neighbours_A": "2 Pd at 2.46, 1 Pd at 2.91", "height_over_the_clean_slab's_outermost_atom_A": 1.96, "most_displaced_atom_of_the_slab": "Pd, by 0.10 Å", "adatom's_Bader_charge_e": 0.35, "adatom's_Hirshfeld_moment_muB": 3.04, "cell's_moment_muB": 4.66, "change_in_the_work_function_eV": -0.58, "adatom's_rough_share_of_the_motion_along_the_path": 0.98, "atoms_around_the_adatom_A": "Ru 0.00 0.00 0.00; Pd -1.42 0.06 -2.01; Pd 1.42 0.06 -2.01; Pd 0.00 -2.23 -1.87; Pd 0.00 2.35 -1.88; Pd -2.71 -2.28 -1.94; Pd 2.71 -2.28 -1.95; Pd 2.71 2.40 -1.95; Pd -2.71 2.40 -1.95"}, "other site 1": {"energy_over_the_lowest_site_eV": 0.056, "place": "an fcc hollow (above no atom of the second layer)", "nearest_neighbours_A": "2 Pd at 2.52, 1 Pd at 2.53", "height_over_the_clean_slab's_outermost_atom_A": 1.97, "most_displaced_atom_of_the_slab": "Pd, by 0.04 Å", "adatom's_Bader_charge_e": 0.37, "adatom's_Hirshfeld_moment_muB": 3.1, "cell's_moment_muB": 4.96, "change_in_the_work_function_eV": -0.58, "atoms_around_the_adatom_A": "Ru 0.00 0.00 0.00; Pd -1.38 0.79 -1.96; Pd 1.38 0.79 -1.96; Pd 0.00 -1.60 -1.96; Pd 0.00 3.11 -1.95; Pd -2.69 -1.56 -1.95; Pd 2.70 -1.56 -1.95"}}, "clean_surface": {"work_function_eV": {"r²SCAN+rVV10": 5.1, "PBEsol": 5.16, "RPBE": 4.85}, "top_layer's_d_band_centre_from_the_Fermi_level_eV": {"r²SCAN+rVV10": {"Pd": -2.31}}}, "free_atom": {"moment_muB": {"r²SCAN+rVV10": 4.0, "PBEsol": 4.0, "RPBE": 4.0}}, "run_times": ["r²SCAN+rVV10 relaxation of a bulk metal in the DFT code (2 atoms): 12 s on 8 vCPUs (AMD EPYC).", "r²SCAN+rVV10 relaxation of a clean slab (64 atoms): 347 s on 16 vCPUs (AMD EPYC).", "search for sites and paths on the learned potential PET-MAD-S v1.6.0 (65 atoms): 159 s on 8 vCPUs (AMD EPYC).", "r²SCAN+rVV10 single points that steer the search in the DFT code, 3 runs (65 atoms): 70 to 125 s each on 16 vCPUs (AMD EPYC).", "search for sites and paths on the learned potential PET-OMat-S v1.0.0, corrected to the DFT points so far, 3 runs (65 atoms): 56 to 121 s each on 8 vCPUs (AMD EPYC).", "r²SCAN+rVV10 points that settle a minimum, and its search for lower states, in the DFT code, 2 runs (65 atoms): 269 to 304 s each on 16 vCPUs (AMD EPYC).", "r²SCAN+rVV10 points that settle a saddle, and its search for lower states, in the DFT code (65 atoms): 413 s on 16 vCPUs (AMD EPYC).", "r²SCAN+rVV10 single point of a clean slab, with the search for lower states, in the DFT code (64 atoms): 440 s on 16 vCPUs (AMD EPYC).", "r²SCAN+rVV10 states of a free atom in the DFT code (1 atoms): 40 s on 8 vCPUs (AMD EPYC).", "r²SCAN+rVV10 single points for the adatom's vibrations in the DFT code, 2 runs (65 atoms): 294 to 345 s each on 16 vCPUs (AMD EPYC).", "PBEsol relaxation of a bulk metal in the DFT code (2 atoms): 8 s on 8 vCPUs (AMD EPYC).", "PBEsol relaxation of a clean slab, 2 runs (64 atoms): 16 to 189 s each on 16 vCPUs (AMD EPYC).", "PBEsol single point of a clean slab, with the search for lower states, in the DFT code (64 atoms): 183 s on 16 vCPUs (AMD EPYC).", "PBEsol states of a free atom in the DFT code (1 atoms): 14 s on 8 vCPUs (AMD EPYC).", "PBEsol points that settle a minimum, and its search for lower states, in the DFT code, 2 runs (65 atoms): 158 to 176 s each on 16 vCPUs (AMD EPYC).", "PBEsol points that settle a saddle, and its search for lower states, in the DFT code (65 atoms): 225 s on 16 vCPUs (AMD EPYC).", "RPBE relaxation of a bulk metal in the DFT code (2 atoms): 8 s on 8 vCPUs (AMD EPYC).", "RPBE relaxation of a clean slab, 2 runs (64 atoms): 16 to 186 s each on 16 vCPUs (AMD EPYC).", "RPBE single point of a clean slab, with the search for lower states, in the DFT code (64 atoms): 192 s on 16 vCPUs (AMD EPYC).", "RPBE states of a free atom in the DFT code (1 atoms): 16 s on 8 vCPUs (AMD EPYC).", "RPBE points that settle a minimum, and its search for lower states, in the DFT code, 2 runs (65 atoms): 151 to 156 s each on 16 vCPUs (AMD EPYC).", "RPBE points that settle a saddle, and its search for lower states, in the DFT code (65 atoms): 196 s on 16 vCPUs (AMD EPYC)."]}